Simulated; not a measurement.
{"formula": "C16H18N4Na2O12V2", "space_group": "P-1", "property": "relaxed structure and formation energy", "method": {"name": "r²SCAN+rVV10", "program": "dft", "known_error": "On molecular and organic crystals with hydrogen in our tests, none with a Hubbard U, it put 14 formation energies 0.1 eV per atom below their measured enthalpies, and made volumes 5% too small, on average. Its competing phases and elements may have used one too. Put on one zero, their energies agreed within 0.13 meV per atom in nine of ten, but about one magnetic run in fifty ended in another state."}, "notes": ["The hull is built from a list of measured and predicted phases of these elements, in the same method. Most of those were relaxed by a learned potential and then loosely by DFT, which in a few left the potential's cell as it was.", "In our tests the cohesive energies of 22 transition metals missed by 0.4 eV per atom on average, and a compound carries its elements' errors in proportion.", "The formation energy leaves out zero-point energy, which matters with so much hydrogen.", "An organic compound can lie far above the hull and still keep, since its bonds change only over high barriers.", "The groups are judged by their atoms' distances, and leave out bonds to metals.", "A label such as C1 counts that element's sites, in the structure's order.", "Our list of phases has no other structure of this formula, so none was compared.", "The gap in r²SCAN+rVV10 is typically 20 to 30% too narrow, by our tests."], "structure": {"cell": {"a": 7.81, "b": 8.335, "c": 8.951, "alpha": 84.66, "beta": 69.42, "gamma": 79.64}, "sites": [["Na", "2i", 0.0517, 0.4075, 0.1563], ["V", "2i", 0.263, 0.7706, 0.2258], ["C", "2i", 0.0491, 0.5702, 0.4657], ["C", "2i", 0.1808, 0.8962, 0.566], ["C", "2i", 0.2679, 0.035, 0.5044], ["C", "2i", 0.2833, 0.1412, 0.6109], ["C", "2i", 0.3365, 0.0703, 0.3377], ["C", "2i", 0.3631, 0.2793, 0.5545], ["C", "2i", 0.4192, 0.2104, 0.2818], ["C", "2i", 0.4312, 0.3127, 0.3898], ["O", "2i", 0.112, 0.5933, 0.312], ["O", "2i", 0.1064, 0.1666, 0.0348], ["O", "2i", 0.175, 0.818, 0.0807], ["O", "2i", 0.2098, 0.5428, 0.9213], ["O", "2i", 0.3199, 0.9763, 0.2354], ["O", "2i", 0.4627, 0.656, 0.1595], ["N", "2i", 0.0669, 0.6659, 0.5644], ["N", "2i", 0.1616, 0.7882, 0.4785], ["H", "2i", 0.0139, 0.1578, -0.0133], ["H", "2i", 0.1231, 0.878, 0.6953], ["H", "2i", 0.163, 0.0557, 0.0496], ["H", "2i", 0.2264, 0.6431, 0.9595], ["H", "2i", 0.2317, 0.113, 0.7382], ["H", "2i", 0.3307, 0.472, 0.8918], ["H", "2i", 0.3739, 0.3601, 0.6376], ["H", "2i", 0.4715, 0.2358, 0.154], ["H", "2i", 0.4936, 0.4214, 0.345]], "relaxed_in": "r²SCAN+rVV10", "before_relaxation": {"source": "a measured one from the Crystallography Open Database", "space_group": "P-1", "cell": {"a": 7.812, "b": 8.524, "c": 9.087, "alpha": 84.28, "beta": 70.7, "gamma": 80.47}, "sites": [["Na", "2i", 0.0386, 0.418, 0.1637], ["V", "2i", 0.254, 0.7704, 0.2279], ["C", "2i", 0.0487, 0.5708, 0.4656], ["C", "2i", 0.1821, 0.8927, 0.5587], ["C", "2i", 0.2673, 0.0309, 0.4959], ["C", "2i", 0.2881, 0.1345, 0.5984], ["C", "2i", 0.3266, 0.0683, 0.335], ["C", "2i", 0.3675, 0.2698, 0.5422], ["C", "2i", 0.4097, 0.2058, 0.279], ["C", "2i", 0.4281, 0.3047, 0.3824], ["O", "2i", 0.1031, 0.5946, 0.3152], ["O", "2i", 0.1084, 0.1814, 0.0479], ["O", "2i", 0.1694, 0.8102, 0.0828], ["O", "2i", 0.2146, 0.5327, 0.9263], ["O", "2i", 0.3016, 0.9788, 0.2332], ["O", "2i", 0.4536, 0.6639, 0.1684], ["N", "2i", 0.0706, 0.6617, 0.562], ["N", "2i", 0.162, 0.7858, 0.4752], ["H", "2i", 0.026, 0.1563, 0.0001], ["H", "2i", 0.1371, 0.8775, 0.6691], ["H", "2i", 0.1539, 0.0941, 0.0758], ["H", "2i", 0.243, 0.6177, 0.9444], ["H", "2i", 0.2467, 0.1104, 0.7077], ["H", "2i", 0.3185, 0.4767, 0.901], ["H", "2i", 0.3809, 0.339, 0.6123], ["H", "2i", 0.4531, 0.2308, 0.1699], ["H", "2i", 0.4831, 0.3983, 0.3437]]}}, "values": {"formation_energy_eV_per_atom": -0.712, "energy_above_hull_meV_per_atom": 192, "cohesive_energy_eV_per_atom": 4.99, "band_gap_eV": 1.75, "gap_is_direct": true, "least_direct_gap_eV": 1.75, "density_g_per_cm3": 1.88, "volume_Å3_per_atom": 9.93, "magnetic_order": "none", "covalent_groups_of_non_metals_per_formula_unit": {"C16H10N4O4": 1, "H2O": 4}, "dimensions_of_bonding": 1, "is_polar": false, "nearest_neighbours_Å": {"O–H": 0.97, "C–H": 1.08, "C–N": 1.3, "C–O": 1.3, "C–C": 1.38, "V–O": 1.62, "Na–O": 2.27}, "neighbours": {"Na": "4 O (1 at 2.27, 2 at 2.34 and 1 at 2.38 Å) and 1 N at 2.40 Å", "V": "4 O (2 at 1.62 to 1.66 and 2 at 1.86 to 1.99 Å, the nearest two 110° apart) and 1 N at 2.13 Å", "C1": "1 O at 1.30 Å, 1 N at 1.30 Å (O–C–N 123°) and 1 C at 1.48 Å", "C2": "1 H at 1.09 Å, 1 N at 1.31 Å and 1 C at 1.42 Å (N–C–C 125°)", "C3": "3 C (1 at 1.41 and 2 at 1.42 Å)", "C4, C6, C7 and C8": "1 H at 1.08 to 1.09 Å and 2 C at 1.38 to 1.41 Å (C–C–C 119 to 121°)", "C5": "1 O at 1.31 Å and 2 C at 1.40 and 1.42 Å", "O1": "1 C at 1.30 Å, 1 V at 1.99 Å (C–O–V 118°) and 1 Na at 2.38 Å", "O2": "2 H at 0.97 and 0.98 Å (106° apart) and 1 Na at 2.27 Å", "O3 and O6": "1 V at 1.62 to 1.66 Å", "O4": "2 H at 0.98 Å (106° apart) and 2 Na at 2.34 Å (Na–O–Na 91°)", "O5": "1 C at 1.31 Å and 1 V at 1.86 Å (C–O–V 140°)", "N1": "1 C at 1.30 Å, 1 N at 1.38 Å (C–N–N 109°) and 1 Na at 2.40 Å", "N2": "1 C at 1.31 Å, 1 N at 1.38 Å (C–N–N 114°) and 1 V at 2.13 Å", "H1, H3 and H4": "1 O at 0.97 to 0.98 Å, facing 1 O at 1.75 to 1.96 Å (O–H···O 156 to 168°)", "H2, H5, H7, H8 and H9": "1 C at 1.08 to 1.09 Å", "H6": "1 O at 0.98 Å, facing 1 O at 1.70 Å (O–H···O 178°)"}, "shortest_distances_of_other_pairs_Å": {"Na–Na": 3.35, "Na–V": 3.89}, "lowest_mixture_of_other_formulas": [{"formula": "(NH4)2CO3·H2O", "space_group": "Pnma", "share_of_atoms": 0.262, "formation_energy_eV_per_atom": -0.855, "structure_is_from": "OQMD"}, {"formula": "C", "share_of_atoms": 0.262}, {"formula": "NH4CH2O2N", "space_group": "Ibam", "share_of_atoms": 0.204, "formation_energy_eV_per_atom": -0.731, "structure_is_from": "the Materials Project"}, {"formula": "Na3V5O12", "space_group": "Ia-3d", "share_of_atoms": 0.123, "formation_energy_eV_per_atom": -2.609, "structure_is_from": "Alexandria"}, {"formula": "Na3VO4·3H2O", "space_group": "R3", "share_of_atoms": 0.105, "formation_energy_eV_per_atom": -1.706, "structure_is_from": "the Materials Project"}, {"formula": "NH3·H2O", "space_group": "Pbca", "share_of_atoms": 0.043, "formation_energy_eV_per_atom": -0.675}], "energy_above_that_mixture_meV_per_atom": 192}, "measured": ["Measured at 150 K: a = 7.812 Å, b = 8.524 Å, c = 9.087 Å, α = 84.28°, β = 70.70° and γ = 80.47° (Inorganic Chemistry, 2013; COD 4335543). The relaxed volume is 4.7% smaller. In the measured cell, the relaxed fractional coordinates put every atom but H within 0.19 Å of its measured place, and every H within 0.41 Å. A measured place of H is often rough, above all where it was found with X-rays, which hardly see H and put it too near the atom that it is bonded to."], "notes_on_the_results": {"notes": ["DFT reaches this structure both by itself and after a learned potential has taken the relaxation's first steps. No distortion of lower symmetry was looked for, except any that an order of spins or orbitals brings, so the crystal may be unstable against one.", "Through its 4 O and 1 N, Na shares an edge with 1 Na, and a corner with 1 V. Through its 4 O and 1 N, V shares a corner with 1 Na. That count leaves out C.", "The strongest bonds, judged by their lengths, form chains, and the shortest contact between those is O–H at 1.70 Å. Between atoms other than H it is O–O at 2.69 Å.", "The formation energy is relative to bcc Na, bcc V, graphite, O₂ molecules, N₂ molecules and H₂ molecules.", "No moments survive from a start with parallel spins.", "The band gap is direct, at the zone-boundary point k = (0, 0.5, 0.5). Here k is in the reciprocal axes of the conventional cell."]}, "run_times": {"relaxation_and_ground_state": ["The learned potential PET-OMat, first guess at the structure, which DFT may not use (54 atoms): 19 s on 4 vCPUs (Intel Xeon).", "r²SCAN+rVV10 single point, 2 runs (54 atoms, 3×3×3 k-mesh, spin-polarised): 20 to 23 s each on 16 vCPUs (AMD EPYC).", "r²SCAN+rVV10 relaxation, 3 runs (54 atoms): from 28 s (80 k-points, 2 steps) to 63 s (3×3×3 k-mesh, 14 steps) on 16 vCPUs (AMD EPYC), summing to 2.1 min.", "r²SCAN+rVV10 single point with band energies, 3 runs (54 atoms, 3×3×3 k-mesh): from 16 s (bands at 38 k-points) to 34 s (bands at 106 k-points) on 16 vCPUs (AMD EPYC), summing to 66 s.", "Together these used 64 vCPU-minutes."]}}